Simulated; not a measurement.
{"formula": "AlN", "crystal": "AlN", "space_group": "P6_3mc", "property": "how much a point defect lowers the lattice thermal conductivity", "of": {"defect": "Fe between the atoms", "charge": 3, "unpaired_electrons": 1, "masses_amu": {"Fe": 55.8}, "1e20_per_cm3_as_percent_of_the_atoms": 0.1}, "series": ["Defects between the atoms in AlN, at a charge of +3, as scatterers of heat", "Fe between the atoms in AlN, at each charge, as a scatterer of heat", "Fe between the atoms in different crystals, at a charge of +3, as a scatterer of heat"], "method": {"programs": "VASP 6.6.1 for the forces, phono3py 4.13 for three-phonon scattering and the Boltzmann equation, FourPhonon 1.3 for four-phonon scattering, and our own scripts for the sum over the three lowest branches, isotope scattering (by Tamura's formula), relaxations, force constants and T-matrix", "steps": ["The defect's spin and starting structure were taken from a separate search of ours in VASP, among several structures. By that search's energies in r²SCAN, set against HSE06's band edges, this is its stable charge for Fermi levels from 0 to 0.45 eV above the valence-band top, in a gap of 5.6 eV.", "It was relaxed in r²SCAN in supercells of 72 and 192 sites, and from r²SCAN's structure in HSE06 and in PBEsol in 72, each at that method's own lattice constants, in a uniform background charge, with its spin held. Since one k-point can distort a defect in the small supercell, r²SCAN relaxed it there with 3 symmetric ones, and the force that one alone then leaves was taken out of the other two methods' relaxations. Its distances and stretching constants are given for the large supercell in r²SCAN, and for the small one in the other two. ", "In each of those, force constants were calculated for the guest and its first neighbours, and for any far-moved or spin-bearing atoms and their neighbours, by moves of ±0.02 Å, with symmetry used for equivalent atoms. HSE06 and PBEsol take the change from the small supercell to the large one from r²SCAN. Further out, to about 9 Å, the change in the force constants comes from the defect's strain and the pure crystal's third-order constants.", "Each phonon's rate of scattering is the T-matrix's, which holds to all orders for one defect in an endless crystal (after Mingo and others, 2010). It's averaged over the defect's orientations, multiplied by the concentration, and added to the phonon's other rates. A rate that is given for a frequency is a weighted mean over the phonons within about 12% of it, each scaled to it as the fourth power (or within about 20% and as the square, for the pure crystal's). So near a sharp resonance it can be far from the rate at that very frequency. Mass and bonds interfere, so their separate parts don't add up to the whole. A resonance here is a frequency at which one scattering channel's phase shift rises through an odd multiple of π/2, where that channel scatters as strongly as it can. It may be sharp or very broad, and is counted only if the shift goes on by at least 0.1π before it falls back. The shifts are found with the crystal's spectrum smoothed over about 0.2% of its highest frequency, so a resonance that needs a sharper feature of that spectrum, such as a flat band's edge, isn't counted. In 200 tests on coarser grids of frequencies and wavevectors, 96% gave the same result within 3%. In the others the lowest resonance moved by up to 60%, or was found on only one grid.", "The pure crystal was relaxed in each method, at 0 K and with no thermal expansion. HSE06's was relaxed in r²SCAN with the hybrid's change in the forces and stress added, as found in a supercell of 72 atoms.", "Its harmonic force constants come from moving each atom by ±0.02 Å, in r²SCAN in a supercell of 192 atoms. HSE06's and PBEsol's are those, plus the method's own difference from r²SCAN in 72 atoms. Each supercell has one k-point, away from Γ, and a cutoff of 420 eV. The dipoles' long-range part has VASP's Born charges in PBEsol, and the electronic permittivity in r²SCAN from our DFT code. It's multiplied by 1.01 in HSE06 and 0.92 in PBEsol, as fitted to their distant force constants.", "Its third- and fourth-order constants were fitted to the forces in small, randomly shaken supercells, in r²SCAN and in PBEsol. HSE06 has no fit of its own. It takes r²SCAN's, with the third order multiplied by 0.99, the ratio of the two methods' cubic forces in one shaken supercell.", "The conductivity is the lattice's alone, with three-phonon, four-phonon and natural isotope scattering, and is a mean over directions unless one is named. Relaxation times were summed over a mesh of 10,625 wavevectors, except in the three lowest branches, which our own script summed over 6,000 distinct ones that crowd towards Γ. There the three- and four-phonon rates are interpolated, with the three-phonon ones near Γ calculated on meshes two and four times as fine. For longer waves than were calculated, both are taken to fall as the square of the frequency. What the full solution of the Boltzmann equation adds to the relaxation times' result was taken from a mesh of 2,025 wavevectors, and the tunnelling between branches was added."], "known_error": "This method missed our pass mark against measurements at 300 K. For 11 impurities that give few free carriers, r²SCAN's added thermal resistivity is typically off by a factor of 1.6, either way, where the mark was 1.5. The worst three are off by 2.5 to 3, and the conductivity itself typically by 22%. Of 21 pairs of their samples that differ clearly, 15 are in the right order. A twelfth impurity gave no result. No interstitial is in that check. It's much worse for dopants that give free carriers. For five in Si, 3C-SiC and GaN, the measured added resistivity is typically four times r²SCAN's, and can be far more, probably because the carriers' own scattering is left out. So these values aren't those of a crystal with that many free carriers. The change in the force constants is cut off beyond the nearest atoms, in every method alike. Against r²SCAN's own forces for a frozen sound wave, on ten dopants, that put the bonds' part of the scattering off by about 10% in the middle of the acoustic band, and by a typical factor of 1.5 (2.7 at worst) at the lowest frequencies tested, either way. Against published calculations of 12 defects, r²SCAN's added resistivity is within 40% for nine. For three shallow dopants it's about two to four times smaller than theirs, which we haven't explained."}, "results": {"r²SCAN": {"mean_conductivity_at_300_K_without_free_carriers_W_per_m_K": {"pure": 339, "1e17 per cm³": 338, "1e18 per cm³": 332, "1e19 per cm³": 285, "1e20 per cm³": 148, "1e21 per cm³": 47.7}, "defects_per_cm3_that_lower_it_by": {"a tenth": 5.6e+18, "half": 7.1e+19}, "with_1e20_defects_per_cm3": {"fall_at_300_K_percent": 56, "added_thermal_resistivity_at_300_K_m_K_per_kW": 3.8, "conductivity_at_300_K_with_part_of_the_scattering_W_per_m_K": {"the change of the bonds alone, as if the guest had no mass": 188}, "other_conductivities_W_per_m_K": {"across c, at 300 K": {"pure": 347, "with_defects": 151}, "along c, at 300 K": {"pure": 324, "with_defects": 141}, "at 200 K": {"pure": 724, "with_defects": 215}, "at 400 K": {"pure": 219, "with_defects": 115}, "at 600 K": {"pure": 129, "with_defects": 82.2}, "with boundaries that limit free paths to 20 nm, at 300 K": {"pure": 36.8, "with_defects": 25.5}, "with boundaries that limit free paths to 100 nm, at 300 K": {"pure": 103, "with_defects": 50.5}, "with boundaries that limit free paths to 1000 nm, at 300 K": {"pure": 227, "with_defects": 89.6}}, "below_which_half_of_the_heat_is_carried_by_relaxation_times_at_300_K": {"frequency_THz": {"pure": 5.4}, "free_path_nm": {"pure": 280}}, "mean_scattering_rates_of_phonons_at_300_K_per_ns": {"2 THz": {"by_the_defects": 0.78, "by_their_bonds_alone": 0.21, "in_the_pure_crystal": 3.2}, "3 THz": {"by_the_defects": 4.6, "by_their_bonds_alone": 1.2, "in_the_pure_crystal": 7.0}, "4 THz": {"by_the_defects": 17, "by_their_bonds_alone": 4.6, "in_the_pure_crystal": 13}, "6 THz": {"by_the_defects": 170, "by_their_bonds_alone": 140, "in_the_pure_crystal": 32}, "8 THz": {"by_the_defects": 140, "by_their_bonds_alone": 120, "in_the_pure_crystal": 63}, "12 THz": {"by_the_defects": 220, "by_their_bonds_alone": 210, "in_the_pure_crystal": 150}}}, "lowest_resonance": {"frequency_THz": 5.7}, "the_guest's_neighbours": [{"to": "3 N", "distance_Å": 2.0, "stretching_constant_eV_per_Å2": 6.5}, {"to": "3 N", "stretching_constant_eV_per_Å2": 1.5}, {"to": "3 Al", "distance_Å": 2.22, "stretching_constant_eV_per_Å2": 11.1}], "principal_stiffnesses_against_moving_that_atom_alone_eV_per_Å2": {"Fe": [20.5, 28.8, 28.8]}}, "HSE06": {"mean_conductivity_at_300_K_without_free_carriers_W_per_m_K": {"pure": 334, "1e17 per cm³": 334, "1e18 per cm³": 328, "1e19 per cm³": 281, "1e20 per cm³": 146, "1e21 per cm³": 47.0}, "defects_per_cm3_that_lower_it_by": {"a tenth": 5.7e+18, "half": 7.2e+19}, "with_1e20_defects_per_cm3": {"fall_at_300_K_percent": 56, "added_thermal_resistivity_at_300_K_m_K_per_kW": 3.9, "conductivity_at_300_K_with_part_of_the_scattering_W_per_m_K": {"the change of the bonds alone, as if the guest had no mass": 185}, "other_conductivities_W_per_m_K": {"across c, at 300 K": {"pure": 342, "with_defects": 149}, "along c, at 300 K": {"pure": 320, "with_defects": 140}, "at 200 K": {"pure": 712, "with_defects": 211}, "at 400 K": {"pure": 216, "with_defects": 114}, "at 600 K": {"pure": 127, "with_defects": 81.5}, "with boundaries that limit free paths to 20 nm, at 300 K": {"pure": 36.8, "with_defects": 25.4}, "with boundaries that limit free paths to 100 nm, at 300 K": {"pure": 102, "with_defects": 50.2}, "with boundaries that limit free paths to 1000 nm, at 300 K": {"pure": 224, "with_defects": 88.9}}, "below_which_half_of_the_heat_is_carried_by_relaxation_times_at_300_K": {"frequency_THz": {"pure": 5.3}, "free_path_nm": {"pure": 280}}, "mean_scattering_rates_of_phonons_at_300_K_per_ns": {"2 THz": {"by_the_defects": 0.82, "by_their_bonds_alone": 0.24, "in_the_pure_crystal": 3.3}, "3 THz": {"by_the_defects": 4.8, "by_their_bonds_alone": 1.4, "in_the_pure_crystal": 7.1}, "4 THz": {"by_the_defects": 17, "by_their_bonds_alone": 5.1, "in_the_pure_crystal": 14}, "6 THz": {"by_the_defects": 170, "by_their_bonds_alone": 140, "in_the_pure_crystal": 32}, "8 THz": {"by_the_defects": 140, "by_their_bonds_alone": 130, "in_the_pure_crystal": 65}, "12 THz": {"by_the_defects": 220, "by_their_bonds_alone": 210, "in_the_pure_crystal": 150}}}, "lowest_resonance": {"frequency_THz": 5.7}, "the_guest's_neighbours": [{"to": "3 N", "distance_Å": 2.0, "stretching_constant_eV_per_Å2": 6.6}, {"to": "3 N"}, {"to": "3 Al", "distance_Å": 2.22, "stretching_constant_eV_per_Å2": 11.7}], "principal_stiffnesses_against_moving_that_atom_alone_eV_per_Å2": {"Fe": [21.9, 29.8, 29.8]}}, "PBEsol": {"mean_conductivity_at_300_K_without_free_carriers_W_per_m_K": {"pure": 308, "1e17 per cm³": 308, "1e18 per cm³": 302, "1e19 per cm³": 258, "1e20 per cm³": 132, "1e21 per cm³": 42.1}, "defects_per_cm3_that_lower_it_by": {"a tenth": 5.5e+18, "half": 6.8e+19}, "with_1e20_defects_per_cm3": {"fall_at_300_K_percent": 57, "added_thermal_resistivity_at_300_K_m_K_per_kW": 4.3, "conductivity_at_300_K_with_part_of_the_scattering_W_per_m_K": {"the change of the bonds alone, as if the guest had no mass": 165}, "other_conductivities_W_per_m_K": {"across c, at 300 K": {"pure": 314, "with_defects": 134}, "along c, at 300 K": {"pure": 297, "with_defects": 127}, "at 200 K": {"pure": 644, "with_defects": 186}, "at 400 K": {"pure": 201, "with_defects": 104}, "at 600 K": {"pure": 118, "with_defects": 75.0}, "with boundaries that limit free paths to 20 nm, at 300 K": {"pure": 35.5, "with_defects": 24.5}, "with boundaries that limit free paths to 100 nm, at 300 K": {"pure": 97.6, "with_defects": 47.9}, "with boundaries that limit free paths to 1000 nm, at 300 K": {"pure": 211, "with_defects": 83.1}}, "below_which_half_of_the_heat_is_carried_by_relaxation_times_at_300_K": {"frequency_THz": {"pure": 5.2}, "free_path_nm": {"pure": 260}}, "mean_scattering_rates_of_phonons_at_300_K_per_ns": {"2 THz": {"by_the_defects": 0.98, "by_their_bonds_alone": 0.29, "in_the_pure_crystal": 3.7}, "3 THz": {"by_the_defects": 5.9, "by_their_bonds_alone": 1.8, "in_the_pure_crystal": 7.8}, "4 THz": {"by_the_defects": 23, "by_their_bonds_alone": 7.8, "in_the_pure_crystal": 15}, "6 THz": {"by_the_defects": 130, "by_their_bonds_alone": 110, "in_the_pure_crystal": 36}, "8 THz": {"by_the_defects": 150, "by_their_bonds_alone": 140, "in_the_pure_crystal": 70}, "12 THz": {"by_the_defects": 230, "by_their_bonds_alone": 220, "in_the_pure_crystal": 180}}}, "lowest_resonance": {"frequency_THz": 5.2}, "the_guest's_neighbours": [{"to": "3 N", "distance_Å": 2.0, "stretching_constant_eV_per_Å2": 6.2}, {"to": "3 N"}, {"to": "3 Al", "distance_Å": 2.22, "stretching_constant_eV_per_Å2": 10.9}], "principal_stiffnesses_against_moving_that_atom_alone_eV_per_Å2": {"Fe": [19.2, 27.3, 27.3]}}}, "structure": {"host": {"cell_in_Å": {"r²SCAN": {"a": 3.105, "c": 4.976}, "HSE06": {"a": 3.104, "c": 4.975}, "PBEsol": {"a": 3.113, "c": 4.982}}, "sites_in_r²SCAN": [["Al", "2b", 0.3333, 0.6667, 0.0017], ["N", "2b", 0.3333, 0.6667, 0.3833]], "starting_structure": "a measured one from the Crystallography Open Database"}, "the_guest's_place_in_r²SCAN_as_fractions_of_the_cell": [0.0, 0.0, 0.158], "nearby_atoms_in_r²SCAN_in_Å_from_the_guest_with_x_along_a_and_y_in_the_plane_of_a_and_b": [["Fe", 0.0, 0.0, 0.0], ["N", 1.48, -0.85, 1.05], ["N", 0.0, 1.71, 1.05], ["N", -1.48, -0.85, 1.05], ["N", 0.0, -1.72, -1.3], ["N", 1.49, 0.86, -1.3], ["N", -1.49, 0.86, -1.3], ["Al", 1.74, -1.01, -0.95], ["Al", 0.0, 2.01, -0.95], ["Al", -1.74, -1.01, -0.94], ["Al", 1.63, 0.94, 1.79], ["Al", 0.0, -1.88, 1.79], ["Al", -1.63, 0.94, 1.79]]}, "notes": {"on all the methods": ["These values are for this defect alone, spread at random, with no clusters or precipitates. The higher concentrations may be far more than the crystal can dissolve.", "A charged defect comes with free carriers or with other defects that balance its charge, and their own scattering is left out, as is any heat that carriers conduct. For a shallow dopant, the free carriers can scatter more than the dopant does.", "The charge's pull on the ions is included only within the supercell. In 16 tests in r²SCAN, carrying it on to 11 Å by Coulomb's law typically raised the added resistivity by about 10% (from −4 to +21%), so it's probably a little low here, unless other charges screen that pull. The rates at the lowest frequencies typically rose by half, and at most nearly threefold, while some others fell. In 56 more tests it moved the lowest resonance by over 10% in about a tenth, and at most by a factor of two.", "Scattering by the defect's spin, or by its hopping between equivalent distortions, is left out.", "Spin–orbit coupling is left out.", "In r²SCAN, the added resistivity at 1e20 per cm³ changes by 1.9% without the finest mesh of wavevectors, by relaxation times.", "The pure crystal's own force constants and scattering rates were calculated once beforehand, in 203 core-hours, which the runs below leave out.", "VASP prints its BRMIX warning once in a charged cell's first, rough run, since that starts from neutral atoms' density. That one is harmless."]}, "run_times": ["r²SCAN relaxation in VASP, 3 runs (73 to 193 atoms): 1,004 to 2,089 s each on 32 vCPUs (AMD EPYC, Intel Xeon).", "r²SCAN relaxation in VASP (73 atoms): 184 s on 16 vCPUs (AMD EPYC).", "r²SCAN force constants in VASP (73 atoms): 3,909 s on 16 vCPUs (Intel Xeon).", "the change in the force constants, and the supercell's stability, 4 runs: 1 to 2 s each on 4 vCPUs (AMD EPYC, Intel Xeon).", "r²SCAN force constants in VASP, 5 runs (193 atoms): 2,027 to 4,247 s each on 32 vCPUs (AMD EPYC, Intel Xeon).", "the T-matrix, and the Boltzmann equation in phono3py, 3 runs: 223 to 315 s each on 16 vCPUs (AMD EPYC, Intel Xeon).", "the scattering's phase shifts, for any resonances, 3 runs: 67 to 102 s each on 16 vCPUs (AMD EPYC, Intel Xeon).", "HSE06 relaxation in VASP (73 atoms): 761 s on 16 vCPUs (AMD EPYC).", "HSE06 single point, with the orbitals' phases, in VASP (73 atoms): 1,000 s on 16 vCPUs (AMD EPYC).", "HSE06 force constants in VASP, 3 runs (73 atoms): 1,936 to 4,678 s each on 16 vCPUs (AMD EPYC).", "PBEsol relaxation in VASP (73 atoms): 166 s on 16 vCPUs (AMD EPYC).", "PBEsol force constants in VASP (73 atoms): 1,056 s on 16 vCPUs (Intel Xeon)."]}